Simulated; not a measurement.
{"formula": "K2CrCl5·H2O", "space_group": "Pnma", "property": "altermagnetism and spin splitting", "method": {"name": "r²SCAN+U (U = 1 eV on Cr)", "program": "dft", "known_error": "Its classing of a given order agreed with a second analysis for all 137 antiferromagnets in our tests, so it is as sure as the calculated order and structure."}, "notes": ["In the calculated order, spins are opposed in all of the Cr–Cr pairs at 6.14 Å and in none at 6.82 Å. The real crystal's pattern can be another.", "The remaining notes are on the crystal's structure and ground state.", "In our tests on five chlorides and bromides, the gap in r²SCAN with a U was up to 1.5 eV too narrow.", "r²SCAN+U can choose the wrong magnetic order, or give one to a crystal that really has none."], "structure": {"cell": {"a": 13.546, "b": 9.243, "c": 7.419}, "sites": [["K", "8d", 0.1522, 0.0016, 0.1254], ["Cr", "4c", 0.3948, 0.25, 0.1938], ["O", "4c", 0.0199, 0.25, 0.4519], ["H", "8d", 0.0371, 0.1647, 0.5235], ["Cl", "4c", 0.2521, 0.25, 0.3713], ["Cl", "4c", 0.2993, 0.25, 0.9267], ["Cl", "4c", 0.492, 0.25, 0.4599], ["Cl", "8d", 0.1001, 0.0047, 0.6937]], "relaxed_in": "r²SCAN+U (U = 1 eV on Cr)", "starting_structure": "a calculated one from the Materials Project"}, "values": {"is_altermagnet": false, "largest_spin_moment_within_a_sphere_μB": 2.5, "best_other_order_less_best_altermagnet_meV_per_magnetic_atom": -0.6}, "ground_state": {"method": "r²SCAN+U", "program": "dft", "energy_above_hull_meV_per_atom": 0, "magnetic_order": "antiferromagnetic"}, "notes_on_the_results": {"notes": ["It isn't an altermagnet, since an inversion takes one spin's atoms to the other's, which makes the two spins' bands the same at every k-point. Of the orders that were searched, the best altermagnet lies 0.6 meV per Cr higher. That compares the best order of each sort on the structure and k-points of the search's rougher runs, and so leaves out what each gains by relaxing."]}}